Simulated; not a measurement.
{"formula": "LiBaLaS3", "space_group": "Pnma", "property": "electric field gradients and quadrupole couplings", "method": {"name": "r²SCAN", "program": "dft", "known_error": "In our tests on 74 crystals, 83 quadrupole couplings of various elements lay typically 10% from the measured ones, and within 25% four times in five, though small ones can be far off."}, "notes": ["The gradients are for atoms at rest. Vzz is the tensor's principal value of largest size. A coupling is the size of eQVzz/h, for the isotope's tabulated quadrupole moment Q (Stone, IAEA, INDC(NDS)-0833, 2021). A site's number counts its element's sites in the structure's order.", "The remaining notes are on the crystal's structure and ground state.", "The gap in r²SCAN is typically 20 to 30% too narrow, by our tests."], "caution": "The crystal's structure or ground state is in some doubt; see the notes after the results.", "values": {"sites": {"Li": {"Vzz_1e21_V_per_m2": 0.111, "asymmetry": 0.32, "isotope": "7Li", "quadrupole_coupling_size_MHz": 0.107, "highest_NQR_line_MHz": 0.055}, "Ba": {"Vzz_1e21_V_per_m2": 2.58, "asymmetry": 0.05, "isotope": "137Ba", "quadrupole_coupling_size_MHz": 14.7, "highest_NQR_line_MHz": 7.35}, "La": {"Vzz_1e21_V_per_m2": -3.01, "asymmetry": 0.12, "Vzz_axis": "at 48° to its shortest bond (to S)", "isotope": "139La", "quadrupole_coupling_size_MHz": 15.0, "highest_NQR_line_MHz": 3.21}, "S1": {"Vzz_1e21_V_per_m2": -0.65, "asymmetry": 0.74, "isotope": "33S", "quadrupole_coupling_size_MHz": 1.08, "highest_NQR_line_MHz": 0.589}, "S2": {"Vzz_1e21_V_per_m2": -0.78, "asymmetry": 0.23, "isotope": "33S", "quadrupole_coupling_size_MHz": 1.3, "highest_NQR_line_MHz": 0.657}, "S3": {"Vzz_1e21_V_per_m2": -1.42, "asymmetry": 0.45, "isotope": "33S", "quadrupole_coupling_size_MHz": 2.38, "highest_NQR_line_MHz": 1.23}}}, "structure": {"cell": {"a": 11.445, "b": 4.343, "c": 11.734}, "sites": [["Li", "4c", 0.2495, 0.25, 0.2097], ["Ba", "4c", 0.1816, 0.25, 0.4947], ["La", "4c", 0.0088, 0.25, 0.8212], ["S", "4c", 0.1115, 0.25, 0.0564], ["S", "4c", 0.2713, 0.25, 0.7934], ["S", "4c", 0.4513, 0.25, 0.153]], "relaxed_in": "r²SCAN", "starting_structure": "a guess, made by putting other elements into another crystal's structure, and relaxing or resizing it with learned potentials"}, "ground_state": {"method": "r²SCAN", "program": "dft", "energy_above_hull_meV_per_atom": 0, "magnetic_order": "none"}, "notes_on_the_results": {"notes": ["Among the atoms of La, Vzz lies along 2 different directions.", "The remaining notes are on the crystal's structure and ground state.", "Learned potentials relaxed some other structures of this formula and put them higher, and DFT didn't calculate them, so one may still be lower."]}, "run_times": {"this_property": ["r²SCAN single point with electric field gradients (24 atoms, 84 k-points): 15 s on 16 vCPUs (Intel Xeon)."]}}